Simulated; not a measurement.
{"material": "amorphous Zn₄₀Ga₃₆Al₂₄ oxide", "family": "amorphous oxide semiconductors", "design": {"base": "Zn", "second": "Ga", "second_percent": 36, "third": "Al", "third_percent": 24, "fourth": null, "fourth_percent": 0}, "nominal_atomic_percent": {"Al": 10.43, "Ga": 15.65, "O": 56.52, "Zn": 17.39}, "method": "One cell of this glass, which learned potentials quenched from the melt and DFT then relaxed. One cell's values scatter about the glass's. Springs kept the hot anions from pairing. So fast a quench leaves more disorder than a real glass has, and the composition may really crystallise or unmix. VASP then calculated the cells in r²SCAN+rVV10 at one k-point, without spin. A cell counts as relaxed if no force is over 0.15 eV/Å. A learned potential proposes how the ions follow a strain or a field, and directions in which it slides are pinned. That can leave one cell's modulus a fifth too high. The moduli are Voigt's averages, an upper bound. Neighbours are counted within 1.32 times the cation's usual distance to its three nearest anions, and their means are over the cations. The mean bond length averages each kind of bond's median. The formation energy is from the elements' crystals and molecules, whose runs had their own cutoff and k-meshes, with no correction. The electrons' responses are plain r²SCAN's. The spectrum is of independent electrons on a finer mesh, with the empty bands raised by HSE06's shift. Tauc's line is fitted where α is 30,000 to 200,000 per cm, and no gap is given where it ends well below the cells' lowest transitions. The index is at 633 nm, from ε∞ in a finite field, with that spectrum's dispersion.", "check_against_measurements": {"summary": "Against measurements on dense films and bulk glasses of oxides and oxynitrides, this method's mean error, and its root-mean-square error in a change, were: density 1% low and 5% (45 cases); Young's modulus 18% low and 21% (29 cases); index 1% high and 3% (34 cases); dielectric constant κ 3% low and 37% (76 cases); Tauc gap 13% low and 23% (31 cases, and 1 with no value). Over amorphous materials of all sorts, they were 1% high and 2% for 50 bond lengths, and 1% high and 13% for 53 coordination numbers. No formation energy or thermal conductivity was compared.", "properties": {"density": {"bar": "met", "least_change_taken_as_resolved": "12%"}, "Young's modulus": {"bar": "missed, with an error in a change of 21% (23% among films), against a bar of 11% and 64% for predicting no change", "least_change_taken_as_resolved": "26%"}, "refractive index": {"bar": "missed, with an error in a change of 4.1% among films, against a bar of 3.5% and 19% for predicting no change", "least_change_taken_as_resolved": "7%"}, "dielectric constant κ": {"bar": "missed, with an error in a change of 37% (45% among films), against a bar of 15% and 90% for predicting no change", "least_change_taken_as_resolved": "57%"}, "mean bond length": {"bar": "missed, with an error in a change of 2.7% among films, against a bar of 2% and 22% for predicting no change", "least_change_taken_as_resolved": "4%"}, "mean coordination number": {"bar": "missed, with an error in a change of 13% (15% among films), against a bar of 10% and 69% for predicting no change", "least_change_taken_as_resolved": "17%"}}}, "atoms_in_the_cell": {"Al": 10, "Ga": 16, "O": 56, "Zn": 17}, "density_g_per_cm3": 5.018, "youngs_modulus_gpa": 123.333, "mean_coordination": 4.558, "mean_bond_length_angstrom": 1.923, "formation_energy_ev_per_atom": -2.158, "static_dielectric_constant": 12.333, "refractive_index": 1.893, "bulk_modulus_gpa": 89.267, "shear_modulus_gpa": 48.567, "electronic_dielectric_constant": 3.478, "hse06_gap_between_levels_at_gamma_ev": 2.973, "failures": [], "structure_from_the_learned_potential": {"cubic_cell_side_angstrom": 10.446, "positions_angstrom": {"Al": [[6.717, 2.928, 1.878], [4.515, 8.187, 1.411], [8.981, 7.113, 3.77], [0.604, 7.132, 1.36], [9.103, 9.589, 5.732], [7.941, 8.238, 1.054], [6.111, 3.967, 6.442], [3.52, 0.808, 7.326], [3.085, 7.066, 9.734], [4.674, 4.809, 0.98]], "Ga": [[4.623, 8.433, 7.666], [2.246, 9.782, 0.55], [3.982, 3.508, 8.871], [9.869, 4.513, 4.198], [1.276, 9.824, 7.642], [3.647, 10.383, 3.878], [6.986, 7.073, 6.279], [7.431, 9.153, 8.304], [0.902, 6.53, 6.285], [6.583, 0.095, 2.137], [8.624, 5.213, 1.305], [3.695, 1.92, 1.539], [4.016, 5.897, 6.396], [1.279, 3.16, 7.247], [9.013, 1.382, 7.333], [1.395, 2.208, 4.095]], "O": [[7.696, 1.816, 2.857], [5.74, 4.325, 2.303], [10.423, 5.286, 0.844], [6.201, 8.822, 1.322], [4.543, 4.299, 7.314], [2.387, 9.16, 4.432], [4.618, 7.25, 3.009], [10.09, 6.217, 4.922], [3.146, 9.553, 7.563], [1.69, 6.416, 2.518], [7.144, 2.922, 7.695], [8.723, 5.206, 9.001], [4.144, 6.422, 0.572], [5.146, 7.559, 6.018], [4.02, 0.904, 5.636], [10.226, 0.022, 6.751], [10.036, 2.71, 8.001], [4.448, 1.758, 8.479], [8.176, 8.436, 6.73], [2.124, 3.667, 8.967], [5.353, 4.071, 9.974], [7.243, 7.185, 4.349], [5.827, 9.999, 7.502], [3.574, 8.668, 10.274], [10.188, 1.67, 0.441], [0.618, 8.018, 7.288], [9.537, 8.757, 4.302], [7.267, 5.323, 6.593], [9.267, 3.363, 5.468], [3.622, 6.835, 8.089], [2.505, 6.292, 5.47], [0.222, 0.898, 3.704], [8.518, 5.24, 3.165], [2.636, 1.114, 0.331], [5.566, 1.604, 1.434], [5.003, 4.892, 5.067], [7.906, 3.566, 0.779], [8.314, 10.042, 1.506], [0.985, 8.905, 1.563], [1.878, 1.323, 7.722], [8.064, 0.458, 8.742], [0.61, 3.592, 3.163], [5.721, 10.222, 3.857], [2.099, 3.073, 5.569], [0.808, 9.778, 9.471], [8.031, 0.627, 5.823], [1.33, 6.919, 10.038], [6.074, 2.598, 5.289], [8.583, 8.421, 9.743], [9.334, 7.46, 2.011], [3.708, 9.737, 2.078], [7.341, 6.478, 0.813], [0.554, 5.037, 7.349], [3.267, 3.749, 1.272], [6.284, 7.642, 8.378], [3.157, 1.775, 3.348]], "Zn": [[9.547, 1.356, 2.179], [6.274, 1.32, 8.439], [6.009, 0.605, 5.696], [5.639, 8.349, 4.191], [7.316, 6.427, 9.353], [10.382, 7.98, 9.084], [7.93, 2.28, 4.679], [1.64, 4.598, 1.892], [5.959, 5.729, 3.599], [4.085, 2.949, 4.945], [1.217, 1.962, 9.734], [0.719, 9.472, 3.428], [9.434, 0.056, 10.244], [0.344, 5.106, 9.358], [7.376, 3.743, 9.42], [2.766, 7.314, 3.812], [9.005, 4.431, 7.172]]}}, "structure_relaxed_by_dft": {"cubic_cell_side_angstrom": 10.393, "positions_angstrom": {"Al": [[6.687, 2.894, 1.854], [4.497, 8.159, 1.374], [8.93, 7.088, 3.77], [0.593, 7.072, 1.35], [9.06, 9.566, 5.723], [7.897, 8.179, 1.053], [6.097, 3.923, 6.394], [3.516, 0.822, 7.315], [3.05, 7.021, 9.674], [4.693, 4.811, 0.96]], "Ga": [[4.57, 8.388, 7.646], [2.219, 9.734, 0.524], [3.967, 3.519, 8.865], [9.828, 4.474, 4.17], [1.243, 9.828, 7.594], [3.634, 10.349, 3.855], [6.942, 7.038, 6.282], [7.389, 9.09, 8.293], [0.911, 6.534, 6.229], [6.575, 0.096, 2.125], [8.572, 5.178, 1.311], [3.687, 1.901, 1.491], [3.999, 5.848, 6.349], [1.272, 3.172, 7.201], [8.873, 1.461, 7.322], [1.396, 2.196, 4.078]], "O": [[7.65, 1.777, 2.832], [5.708, 4.274, 2.294], [10.371, 5.258, 0.849], [6.17, 8.8, 1.254], [4.526, 4.23, 7.259], [2.398, 9.105, 4.428], [4.629, 7.216, 2.962], [10.037, 6.183, 4.886], [3.106, 9.52, 7.521], [1.694, 6.367, 2.499], [7.148, 2.814, 7.632], [8.672, 5.199, 8.968], [4.118, 6.404, 0.56], [5.103, 7.532, 5.985], [3.994, 0.925, 5.623], [10.13, 0.101, 6.749], [9.99, 2.736, 8.025], [4.414, 1.75, 8.514], [8.146, 8.4, 6.718], [2.103, 3.71, 8.934], [5.401, 4.121, 9.889], [7.212, 7.171, 4.343], [5.778, 9.947, 7.52], [3.566, 8.635, 10.171], [10.09, 1.701, 0.441], [0.585, 8.026, 7.211], [9.501, 8.715, 4.3], [7.249, 5.271, 6.559], [9.272, 3.307, 5.466], [3.572, 6.768, 8.033], [2.497, 6.238, 5.405], [0.223, 0.87, 3.722], [8.422, 5.176, 3.18], [2.564, 1.129, 0.319], [5.554, 1.582, 1.356], [5.007, 4.875, 5.026], [7.886, 3.521, 0.773], [8.313, 9.956, 1.529], [0.965, 8.843, 1.551], [1.876, 1.361, 7.678], [8.006, 0.455, 8.76], [0.591, 3.543, 3.1], [5.674, 10.182, 3.831], [2.097, 3.112, 5.521], [0.783, 9.735, 9.426], [7.949, 0.61, 5.79], [1.305, 6.893, 9.982], [6.063, 2.585, 5.228], [8.529, 8.345, 9.707], [9.274, 7.382, 2.01], [3.673, 9.696, 2.042], [7.251, 6.429, 0.853], [0.554, 5.049, 7.298], [3.285, 3.734, 1.194], [6.237, 7.556, 8.314], [3.158, 1.793, 3.316]], "Zn": [[9.528, 1.348, 2.186], [6.214, 1.269, 8.557], [5.966, 0.606, 5.686], [5.602, 8.311, 4.184], [7.173, 6.318, 9.347], [10.308, 7.93, 9.009], [7.92, 2.249, 4.643], [1.662, 4.551, 1.86], [6.006, 5.688, 3.565], [4.076, 2.968, 4.889], [1.151, 1.987, 9.666], [0.731, 9.396, 3.416], [9.394, 0.036, 10.222], [0.361, 5.053, 9.317], [7.459, 3.646, 9.342], [2.793, 7.267, 3.766], [8.998, 4.477, 7.118]]}}, "run_times": ["melt and quench on the learned potential PET-MAD-S 1.6 (with VASP's single points, to correct its pressure), 6 runs (99 to 101 atoms): 2,902 to 4,891 s each on 16 vCPUs (AMD EPYC, Intel Xeon).", "r²SCAN+rVV10 relaxation in VASP, 6 runs (99 to 101 atoms): 536 to 1,684 s each on 16 vCPUs (AMD EPYC, Intel Xeon).", "r²SCAN response to a field in VASP, 4 runs (99 to 101 atoms): 1,951 to 2,437 s each on 16 vCPUs (AMD EPYC).", "r²SCAN+rVV10 force constants in VASP, 4 runs (99 to 101 atoms): 1,089 to 1,600 s each on 16 vCPUs (AMD EPYC, Intel Xeon).", "r²SCAN+rVV10 elastic constants in VASP, 6 runs (99 to 101 atoms): 1,685 to 3,223 s each on 16 vCPUs (AMD EPYC, Intel Xeon).", "HSE06 levels in VASP, 4 runs (99 to 101 atoms): 238 to 378 s each on 16 vCPUs (AMD EPYC).", "r²SCAN optical spectrum in VASP, 4 runs (99 to 101 atoms): 1,445 to 2,425 s each on 16 vCPUs (AMD EPYC)."]}